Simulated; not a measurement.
{"formula": "Na2Yb2B2TeO10", "space_group": "P2_1/c", "property": "orbital make-up of the electronic states", "method": {"name": "r²SCAN, with Löwdin's projections of the states", "program": "our DFT code", "known_error": "In our tests on 61 crystals, our DFT code and VASP agreed within 0.05 eV on a centre and 1 point on a share nine times in ten, but another choice of orbitals often changes a share by 10 to 60% of itself, and typically moves a centre by 0.1 eV, or by 0.3 for an early metal's d and 0.7 for a metal's p."}, "notes": ["Our DFT code projects the states on free atoms' orbitals, made orthogonal by Löwdin's method, and our own script averages over energy, so counts and shares are approximate.", "A shell's centre is the mean energy of the middle 80% of its filled states, over all its element's atoms, and its marks are the means around their 10% and 90% points. Its count includes its share of the bonds, so a formally empty shell has one too.", "What a shell has below the lowest energy that is counted, as in the 2s bands of N, O and F, is left out, so its count can be short.", "Energies are from the valence-band top, and states are counted down to −12 eV, or −17 for Te 5s. A shell may have gaps between its marks, so its centre is a mean and needn't be a level. Weight in a distant band can pull a mark far out, and the centre too.", "The shares of the highest filled and the lowest empty state are means over any states that are degenerate with them. Those within 0.3 eV can differ, since a flatter band nearby can outweigh that state.", "The rest of the states lies in shells that aren't named, such as most elements' outer s, or in no orbital, as between the atoms. Most metals' empty p shells aren't projected on, so their neighbours' counts and shares take in part of that weight.", "The d shell of Yb is wide enough to take in part of the neighbours' states, so its weight in the filled states can be too high.", "These states are calculated without spin–orbit coupling, which would split Te 5p and Yb 4f.", "The remaining notes are on the crystal's structure and ground state.", "r²SCAN binds trivalent Yb too weakly, by about 0.6 eV for each Yb atom beyond its usual error, and divalent YbCl₂ by 0.4, in our tests against measurement. It also puts Yb's filled 4f levels too high, which narrows the gap of a compound of divalent Yb or closes it.", "Beside the open 4f shell of trivalent Ce, Eu or Yb, the gap in r²SCAN usually opens at the 4f levels, and was 4 to 8 times too narrow in our tests on five oxides.", "With spin–orbit coupling a gap in r²SCAN is usually too narrow, so it needn't be nearer the real one than the gap without.", "r²SCAN can choose the wrong magnetic order, or give one to a crystal that really has none."], "caution": "The crystal's structure or ground state is in some doubt; see the notes after the results.", "structure": {"cell": {"a": 6.252, "b": 9.85, "c": 6.671, "beta": 103.67}, "sites": [["Na", "4e", 0.4164, 0.1108, 0.8317], ["Yb", "4e", 0.1252, 0.6662, 0.0236], ["B", "4e", 0.3386, 0.1001, 0.372], ["Te", "2a", 0, 0, 0], ["O", "4e", 0.006, 0.1512, 0.8214], ["O", "4e", 0.1628, 0.6166, 0.3637], ["O", "4e", 0.1982, 0.0612, 0.4906], ["O", "4e", 0.2922, 0.0623, 0.1619], ["O", "4e", 0.4777, 0.6725, 0.0527]], "relaxed_in": "r²SCAN", "starting_structure": "a measured one from the Crystallography Open Database"}, "values": {"filled_shells": {"Yb 5d": {"electrons_per_atom": 1.2, "centre_eV": -3.2, "lower_mark_eV": -5.7, "upper_mark_eV": -1.1}, "Yb 4f": {"electrons_per_atom": 13.0, "centre_eV": -1.2, "lower_mark_eV": -2.3, "upper_mark_eV": -0.2}, "B 2p": {"electrons_per_atom": 1.0, "centre_eV": -4.46, "lower_mark_eV": -6.1, "upper_mark_eV": -2.6}, "Te 5s": {"electrons_per_atom": 0.7, "centre_eV": -9.82, "lower_mark_eV": -10.1, "upper_mark_eV": -6.8}, "Te 5p": {"electrons_per_atom": 1.3, "centre_eV": -5.81, "lower_mark_eV": -7.5, "upper_mark_eV": -3.5}, "O 2p": {"electrons_per_atom": 5.0, "centre_eV": -2.67, "lower_mark_eV": -5.8, "upper_mark_eV": -0.8}}, "shares_within_0.3_eV_of_the_valence_band_top_percent": {"Yb 4f": 81, "O 2p": 18, "the rest": 1}, "shares_within_0.3_eV_of_the_conduction_band_bottom_percent": {"Yb 4f": 92, "O 2p": 6, "the rest": 1}, "shares_of_the_highest_filled_state_percent": {"Yb 4f": 66, "O 2p": 32, "Yb 5d": 1, "the rest": 1}, "shares_of_the_lowest_empty_state_percent": {"Yb 4f": 95, "O 2p": 4, "the rest": 1}}, "ground_state": {"method": "r²SCAN", "program": "our DFT code", "energy_above_hull_meV_per_atom": 0, "magnetic_order": "antiferromagnetic"}, "notes_on_the_results": {"notes": ["The remaining notes are on the crystal's structure and ground state.", "The ground state's band edges weren't searched for again with spin–orbit coupling, so its gap with that may be too wide."]}, "run_times": {"this_property": ["Our DFT code, r²SCAN single point with density of states (34 atoms, 48 k-points, 486-point k-mesh for the density of states, spin-polarised): 12 min on 16 vCPUs (AMD EPYC)."]}}